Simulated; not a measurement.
{"series": "Wet etching by H₂O₂, as an oxidant, with no further water molecules: M(OH)₂(H₂O)–PH₂", "what_changes": "the element M", "about": "These values are gathered from the members' own records, and the series may have further members that aren't given here. A pair of members is compared in the methods that have both. The methods disagree on it if two put it in opposite orders, each by more than any stated margin, and it's otherwise too close to tell if one is within that margin. Signs are counted likewise. A percentage is null where the mean size is within the margin. Agreement between methods doesn't show that they're right.", "quantities": [{"quantity": "the free-energy barrier at 25 °C, in kJ/mol, as the largest rise from the separate reactants, their complex or an intermediate", "methods_and_checks": ["Each cluster is a free molecule, whose name gives the bond that breaks after a dash, or as atoms 1 and 2 of its SMILES, and one step's rate isn't a film's etch rate. The functionals' values are def2-TZVPD single points by PySCF 2.15.1, in SMD water unless another continuum is named, on B3LYP-D4's structures, which a learned potential proposed, and with B3LYP-D4's vibrations. Any CCSD(T) is Psi4 1.11's DLPNO, with MP2's correction to the basis limit and ωB97M-V's solvation. The separate reactants are the cluster alone, and the etchant with its waters, each at 1 mol/L but for water, which is pure. Every method's barrier is along the path whose top is the lowest found by ωB97M-V, though it may start from a minimum beside that path, and every method's highest free energy is on that same path, which needn't be the lowest by the other methods. These calculations missed their check against measurements. ωB97M-V's barriers are 13 kJ/mol (17%) off on average for molecules in water, and order 49 of 53 clearly different pairs rightly, but its differences are about as far off as the measured ones are large. Against films' etch rates it's 27 kJ/mol (30%) off for Si, Ge and their compounds, and 44 (54%) too low for metals' oxides. It orders only 24 of 35 clear pairs of films rightly, and wrongly makes nitride faster than silica in dilute HF, and Ge slower than Si in H₂O₂.", "A metal starts with at most four neighbours here, fewer than it has in many solids, and so may react far more easily than its film. Its levels include its uptake of water, which is taken to be fast, so they aren't like for like with a nonmetal's. It can take up only the case's own few waters, which it shares with any second metal, so it may still have too few.", "In our oxidations by peroxides, ωB97M-V is on average 14 kJ/mol (about 12% of the barrier) above CCSD(T) at 100 highest saddles whose O–O is over 1.7 Å, by up to 49, but on average level with it at 292 shorter ones. So a barrier with a long O–O is probably too high, and its choice between two mechanisms with unlike O–O lengths is unreliable.", "The products' complex is the lowest oxidised form that was found, which may lie further steps beyond the last saddle."], "members": [{"member": "Ga(OH)₂(H₂O)–PH₂", "note": "Oxidation in several steps. Its record lists a doubt.", "ωB97M-V": 99.0, "PBE0-D3(BJ)": 82.6, "r²SCAN-D4": 66.6, "LC-ωPBE-D3(BJ)": 117.0, "CCSD(T)": 95.1, "ωB97M-V in C-PCM": 93.2}, {"member": "In(OH)₂(H₂O)–PH₂", "note": "Oxidation in several steps. Its record lists a doubt.", "ωB97M-V": 129.6, "PBE0-D3(BJ)": 113.1, "LC-ωPBE-D3(BJ)": 144.1, "CCSD(T)": 114.6, "ωB97M-V in C-PCM": 121.7}]}, {"quantity": "the path's highest free energy above the separate reactants at 25 °C, in kJ/mol", "methods_and_checks": ["Each cluster is a free molecule, whose name gives the bond that breaks after a dash, or as atoms 1 and 2 of its SMILES, and one step's rate isn't a film's etch rate. The functionals' values are def2-TZVPD single points by PySCF 2.15.1, in SMD water unless another continuum is named, on B3LYP-D4's structures, which a learned potential proposed, and with B3LYP-D4's vibrations. Any CCSD(T) is Psi4 1.11's DLPNO, with MP2's correction to the basis limit and ωB97M-V's solvation. The separate reactants are the cluster alone, and the etchant with its waters, each at 1 mol/L but for water, which is pure. Every method's barrier is along the path whose top is the lowest found by ωB97M-V, though it may start from a minimum beside that path, and every method's highest free energy is on that same path, which needn't be the lowest by the other methods. These calculations missed their check against measurements. ωB97M-V's barriers are 13 kJ/mol (17%) off on average for molecules in water, and order 49 of 53 clearly different pairs rightly, but its differences are about as far off as the measured ones are large. Against films' etch rates it's 27 kJ/mol (30%) off for Si, Ge and their compounds, and 44 (54%) too low for metals' oxides. It orders only 24 of 35 clear pairs of films rightly, and wrongly makes nitride faster than silica in dilute HF, and Ge slower than Si in H₂O₂.", "A metal starts with at most four neighbours here, fewer than it has in many solids, and so may react far more easily than its film. Its levels include its uptake of water, which is taken to be fast, so they aren't like for like with a nonmetal's. It can take up only the case's own few waters, which it shares with any second metal, so it may still have too few.", "In our oxidations by peroxides, ωB97M-V is on average 14 kJ/mol (about 12% of the barrier) above CCSD(T) at 100 highest saddles whose O–O is over 1.7 Å, by up to 49, but on average level with it at 292 shorter ones. So a barrier with a long O–O is probably too high, and its choice between two mechanisms with unlike O–O lengths is unreliable.", "The products' complex is the lowest oxidised form that was found, which may lie further steps beyond the last saddle."], "members": [{"member": "Ga(OH)₂(H₂O)–PH₂", "ωB97M-V": 99.0, "PBE0-D3(BJ)": 82.6, "r²SCAN-D4": 66.6, "LC-ωPBE-D3(BJ)": 117.0, "CCSD(T)": 95.1, "ωB97M-V in C-PCM": 93.2}, {"member": "In(OH)₂(H₂O)–PH₂", "ωB97M-V": 129.6, "PBE0-D3(BJ)": 113.1, "LC-ωPBE-D3(BJ)": 144.1, "CCSD(T)": 114.6, "ωB97M-V in C-PCM": 121.7}]}, {"quantity": "the free energy of the whole reaction with the neutral reagent, between separate molecules with no explicit water at 25 °C, in kJ/mol", "methods_and_checks": ["Each cluster is a free molecule, whose name gives the bond that breaks after a dash, or as atoms 1 and 2 of its SMILES, and one step's rate isn't a film's etch rate. The functionals' values are def2-TZVPD single points by PySCF 2.15.1, in SMD water unless another continuum is named, on B3LYP-D4's structures, which a learned potential proposed, and with B3LYP-D4's vibrations. Any CCSD(T) is Psi4 1.11's DLPNO, with MP2's correction to the basis limit and ωB97M-V's solvation. The separate reactants are the cluster alone, and the etchant with its waters, each at 1 mol/L but for water, which is pure.", "Against eight measured equilibria, ωB97M-V's net reactions are 28 kJ/mol (109%) too favourable for the four in which HF replaces a borate's OH, and 6 (47%) off on average for the rest."], "members": [{"member": "Ga(OH)₂(H₂O)–PH₂", "ωB97M-V": -337.3, "PBE0-D3(BJ)": -322.6, "r²SCAN-D4": -328.5, "LC-ωPBE-D3(BJ)": -336.5, "CCSD(T)": -344.1, "ωB97M-V in C-PCM": -336.1}, {"member": "In(OH)₂(H₂O)–PH₂", "ωB97M-V": -296.6, "PBE0-D3(BJ)": -282.3, "r²SCAN-D4": -287.9, "LC-ωPBE-D3(BJ)": -300.1, "CCSD(T)": -305.8, "ωB97M-V in C-PCM": -290.0}], "agreement": {"margin": 4.0, "all methods": {"on_each_member's_sign": {"agree": 2, "disagree": 0}, "on_each_pair's_order": {"agree": 1, "disagree": 0}}, "PBE0-D3(BJ) against ωB97M-V": {"on_each_member's_sign": {"agree": 2, "disagree": 0}, "on_each_pair's_order": {"agree": 1, "disagree": 0}, "mean_difference": 14.5, "mean_absolute_difference_as_percent_of_the_mean_size": 4.6, "mean_absolute_difference_in_changes_between_members_as_percent_of_their_mean_size": 1.0}, "r²SCAN-D4 against ωB97M-V": {"on_each_member's_sign": {"agree": 2, "disagree": 0}, "on_each_pair's_order": {"agree": 1, "disagree": 0}, "mean_difference": 8.75, "mean_absolute_difference_as_percent_of_the_mean_size": 2.8, "mean_absolute_difference_in_changes_between_members_as_percent_of_their_mean_size": 0.2}, "LC-ωPBE-D3(BJ) against ωB97M-V": {"on_each_member's_sign": {"agree": 2, "disagree": 0}, "on_each_pair's_order": {"agree": 1, "disagree": 0}, "mean_difference": -1.35, "mean_absolute_difference_as_percent_of_the_mean_size": 0.7, "mean_absolute_difference_in_changes_between_members_as_percent_of_their_mean_size": 10.6}, "CCSD(T) against ωB97M-V": {"on_each_member's_sign": {"agree": 2, "disagree": 0}, "on_each_pair's_order": {"agree": 1, "disagree": 0}, "mean_difference": -8.0, "mean_absolute_difference_as_percent_of_the_mean_size": 2.5, "mean_absolute_difference_in_changes_between_members_as_percent_of_their_mean_size": 5.9}, "ωB97M-V in C-PCM against ωB97M-V": {"on_each_member's_sign": {"agree": 2, "disagree": 0}, "on_each_pair's_order": {"agree": 1, "disagree": 0}, "mean_difference": 3.9, "mean_absolute_difference_as_percent_of_the_mean_size": 1.2, "mean_absolute_difference_in_changes_between_members_as_percent_of_their_mean_size": 13.3}}}]}